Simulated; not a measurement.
{"formula": "La", "space_group": "P6_3/mmc", "property": "dilute substitutional solute", "of": {"solute": "Ag"}, "method": {"name": "r²SCAN supercell, relaxed in a fixed cell and corrected for its strain", "program": "dft", "known_error": "In pure non-magnetic metals, plain r²SCAN missed 22 measured heats of solution by 0.13 eV on average and up to 0.5, 32 changes of volume by 0.6 Å³ and up to 3.8, with transition metals' the worst, and 18 bindings with a vacancy by 0.07 eV and up to 0.2, and all three heats at saturation were 0.3 to 0.7 eV too high."}, "notes": ["Those differ slightly, which adds to the error of any difference between the runs, and can by itself fail a check.", "One atom of Ag took the place of one of La in a supercell of 48 atoms that repeats every 12.0 Å, and the atoms were relaxed in the fixed cell. Each of two unlike sites was calculated.", "An element's sites are numbered in the order in which the structure lists them."], "values": {"heat_of_solution_from_its_element_eV": null, "heat_of_solution_at_saturation_eV": null, "change_of_volume_Å3_per_solute_atom": null, "strongest_binding_with_a_neighbouring_vacancy_eV": null}, "structure": {"cell": {"a": 3.782, "c": 12.036}, "sites": [["La", "2a", 0, 0, 0], ["La", "2c", "1/3", "2/3", 0.25]], "relaxed_in": "r²SCAN", "starting_structure": "a measured one from the Crystallography Open Database"}, "ground_state": {"method": "r²SCAN", "program": "dft", "energy_above_hull_meV_per_atom": 0, "magnetic_order": "none"}, "notes_on_the_results": {"notes": ["With a lone vacancy of La1, a check fails. One La lies 9.7 Å away, about as far as the supercell reaches, yet its bond to one La, which is 8.9 Å from the defect, goes from 3.78 to 3.51 Å. So the distortion may be that of the defect and its copies together, and a lone one's may differ. The crystal itself has a lower form, into which the defect lets it relax. With the atom put back, the supercell of 48 atoms relaxes to 5 meV per atom under the crystal, or 0.24 eV in all. There La has moved furthest, by 0.30 Å, and to within 0.1 Å the space group is P6_3/m. In a metal, so small a gain may come from the sampling of k-points. So any figure below for the binding energy is only as calculated, and doesn't count as a value.", "The cell has moments, which the pure crystal lacks, and would swell markedly, though the solute's nearest atoms move inwards. So the whole cell has probably taken a magnetic state, whose gain in energy then counts in the heat. The numbers below are only as calculated, and none counts as a value.", "Its heat of solution on La2 is −1.10 eV, counted from fcc Ag (space group Fm-3m), so dissolving it gives off heat. The heat would be 0.16 eV on La1. At saturation the heat on La2 is −0.56 eV, with a chemical potential, counted from the element at 0 K, of −0.54 eV for Ag, in equilibrium with solid La₂Ag (structure by analogy). That heat depends on how stable solid La₂Ag really is, for which only a predicted structure was used.", "With the Ag on La2, relaxing moves the nearest atoms: 12 La by 0.05 to 0.20 Å inwards. The Ag stays on the site, and as nearest neighbours has 12 La at 3.51 to 3.73 Å. By the cell's stress and the host's bulk modulus, each atom of Ag would swell the crystal by 17.6 Å³, or 47% of a mean atom's volume. The Ag itself has next to no moment. The cell has a net moment of 0.35 μB. The host's largest moments, up to 0.16 μB, are on 3 La at 6.4 Å and 3 La at 7.4 Å from the solute's site. The heat is that of this magnetic state, though a real metal may screen such moments, and the functional may overstate them.", "On La1 the Ag would change the volume by −31.1 Å³, and has 12 La at 3.58 to 3.72 Å.", "Its binding energy with a vacancy of La2 at 3.78 Å is −0.25 eV, so they repel. There the Ag, which is on La2, moves 0.21 Å away from the empty site. With other neighbours it is −1.00 eV for La1 at 3.72 Å. Each is counted from the solute and the vacancy in cells of their own, with every cell corrected for its strain. A lone vacancy takes 1.43 eV on La2 and 1.52 eV on La1. The binding of −0.25 eV is counted from cells with net moments of 0.4 μB for the pair, 0.0 for the lone vacancy and 0.3 for the lone Ag, which the real crystal may lack. In the cell that gives the binding of −0.25 eV, one La lies 8.3 Å away, about as far as the supercell reaches, yet its bond to one La, which is 8.3 Å from the defect, goes from 4.14 to 4.02 Å. So the distortion may be that of the defect and its copies together, and a lone one's may differ.", "No site between the atoms was calculated. Each cell was relaxed again after the Ag, or a lone vacancy's neighbour, had been pushed 0.3 Å off its place, so that no symmetry could hold it. That lowered the cell's energy by 0.97 eV for the lone Ag on La2, 0.24 eV for the lone vacancy of La1, 0.61 eV for the pair with a vacancy of La2 at 3.78 Å and 0.34 eV for the lone vacancy of La2, and the results above are for those forms. A lower form may still have been missed. Zero-point motion and the entropy of vibrations are left out."]}, "run_times": {"this_property": ["Choice of a supercell: 3 s on 16 vCPUs (Intel Xeon).", "r²SCAN single point, 3 runs (4 atoms, 1,500 k-points): 8 to 15 s each on 4 vCPUs (AMD EPYC), summing to 37 s.", "r²SCAN single point, 2 runs (47 atoms, 5×5×5 k-mesh): 2.0 to 3.0 min each on 16 vCPUs (AMD EPYC).", "r²SCAN relaxation in a fixed cell, 16 runs (12 k-points): from 27 s (48 atoms, 4 steps) to 35 min (47 atoms, spin-polarised, 17 steps) on 16 vCPUs (AMD EPYC), summing to 97 min.", "r²SCAN single point, 8 runs: from 1.8 min (48 atoms, 5×5×5 k-mesh) to 18 min (48 atoms, 5×5×5 k-mesh, spin-polarised) on 16 vCPUs (AMD EPYC), summing to 63 min.", "r²SCAN single point, 3 runs (5×5×5 k-mesh, spin-polarised): from 25 min to 27 min (both of those: 47 atoms) on 32 vCPUs (AMD EPYC), summing to 76 min.", "r²SCAN single point, 9 runs: from 11 min (47 atoms, 12 k-points, spin-polarised) to 69 min (47 atoms, 5×5×5 k-mesh) on 16 vCPUs (AMD EPYC), summing to 7.0 h.", "r²SCAN relaxation in a fixed cell, 8 runs (12 k-points): from 34 s (48 atoms, 3 steps) to 6.5 min (47 atoms, 12 steps) on 16 vCPUs (AMD EPYC), summing to 26 min.", "Together these used 203 vCPU-hours.", "Its runs, timed or not, include those on the perfect crystal, but not any shared ones behind its elements' energies and its competing phases."]}}